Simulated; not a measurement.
{"formula": "BiMnRuO6", "space_group": "P4_2nm", "property": "electric field gradients and quadrupole couplings", "method": {"name": "r²SCAN+U (U = 1.7 eV on Mn)", "program": "dft", "known_error": "In our tests on 74 crystals, none a known magnet or with a U, 83 quadrupole couplings lay typically 10% from the measured ones, but small ones can be far off, and in four salts with nearly degenerate d orbitals Fe's Mössbauer splittings were mostly 1.6 to 3 times too large."}, "notes": ["The gradients are for atoms at rest. Vzz is the tensor's principal value of largest size. A coupling is the size of eQVzz/h, for the isotope's tabulated quadrupole moment Q (Stone, IAEA, INDC(NDS)-0833, 2021, and for Bi arXiv:2503.19488). A site's number counts its element's sites in the structure's order. The gradients are calculated with harder PAW data than usual, which can change the gradients at elements other than Bi by about a tenth.", "Spin–orbit coupling is left out, which can move the gradients at and beside Bi. In our tests it moved some heavy elements' by next to nothing, and Bi's in Bi₂Se₃ by over half.", "The gradients are those of the magnetic state, whose order, uneven filling of the orbitals or slight distortion can give a site a gradient or an asymmetry that the structure's symmetry forbids. Where it makes a site's atoms differ, the largest is given. An NQR line leaves out the hyperfine field of that order, which would split it.", "The remaining notes are on the crystal's structure and ground state.", "The magnetic orders were compared without spin–orbit coupling, which is strong on Ru, and can change which is lowest.", "r²SCAN+U can choose the wrong magnetic order, or give one to a crystal that really has none."], "caution": "Some of these results are doubtful; see the notes after them.", "values": {"sites": {"Bi": {"Vzz_1e21_V_per_m2": -14.2, "asymmetry": 0.62, "Vzz_axis": "along c", "isotope": "209Bi", "quadrupole_coupling_size_MHz": 144, "highest_NQR_line_MHz": 23.3}, "Mn": {"Vzz_1e21_V_per_m2": -6.66, "asymmetry": 0.54, "isotope": "55Mn", "quadrupole_coupling_size_MHz": 53.2, "highest_NQR_line_MHz": 15.2}, "Ru": {"Vzz_1e21_V_per_m2": 10.9, "asymmetry": 0.41, "isotope": "101Ru", "quadrupole_coupling_size_MHz": 121, "highest_NQR_line_MHz": 35.2}, "O1": {"Vzz_1e21_V_per_m2": -8.31, "asymmetry": 0.48, "isotope": "17O", "quadrupole_coupling_size_MHz": 5.15, "highest_NQR_line_MHz": 1.48}, "O2": {"Vzz_1e21_V_per_m2": -10.1, "asymmetry": 0.46, "isotope": "17O", "quadrupole_coupling_size_MHz": 6.24, "highest_NQR_line_MHz": 1.8}, "O3": {"Vzz_1e21_V_per_m2": -11.0, "asymmetry": 0.44, "isotope": "17O", "quadrupole_coupling_size_MHz": 6.84, "highest_NQR_line_MHz": 1.98}}}, "structure": {"cell": {"a": 4.768, "c": 9.416}, "sites": [["Bi", "2a", 0, 0, 0], ["Mn", "2a", 0, 0, 0.3329], ["Ru", "2a", 0, 0, 0.6665], ["O", "4c", 0.1761, 0.1761, 0.4946], ["O", "4c", 0.1911, 0.1911, 0.813], ["O", "4c", 0.2041, 0.2041, 0.1764]], "relaxed_in": "r²SCAN+U (U = 1.7 eV on Mn)", "starting_structure": "a calculated one from the Alexandria database"}, "ground_state": {"method": "r²SCAN+U", "program": "dft", "energy_above_hull_meV_per_atom": 116, "magnetic_order": "ferrimagnetic", "kind_of_order_is_decided_in_this_method": false}, "notes_on_the_results": {"notes": ["By Löwdin's projections, Bi's p orbital along the axis of Vzz holds 0.54 electrons, and the two across it 0.53 each on average. These counts move charge from anions to cations, so they compare only between sites with like neighbours, and to about 0.03 electron. In our tests an imbalance of under 0.2 electron followed the gradient poorly.", "At Mn, Ru, O1, O2 and O3, a coarser mesh of k-points may change the gradient by up to a quarter, or by 0.04 × 10²¹ V/m² where it is small.", "The remaining notes are on the crystal's structure and ground state.", "The crystal lies 116 meV per atom above another structure of this formula, one from our own calculations in space group P312.", "The magnetic order is undecided, since the lowest states are too close to rank with confidence.", "The gap depends on the order: in r²SCAN+U and on the same k-points, another state, with opposed spins and no net moment, has a gap of 0.22 eV.", "The electrons with a U may settle in several states, and this is the lowest that a search found in this cell.", "The crystal comes out as a metal with its U, which suits insulators: a U favours moments, and an order of charges or orbitals that would open a gap can be missed."]}, "run_times": {"this_property": ["r²SCAN+U single point with electric field gradients, 2 runs (18 atoms, spin-polarised, 800 eV cutoff): 1.7 min (432 k-points) and 2.9 min (968 k-points) on 16 vCPUs (AMD EPYC).", "r²SCAN+U single point (18 atoms, 512 k-points, spin-polarised): 1.7 min on 16 vCPUs (AMD EPYC).", "Together these used 1.7 vCPU-hours."]}}